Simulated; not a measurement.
{"formula": "Ni5O8", "space_group": "C2/m", "property": "quasiparticle band gap", "method": {"name": "G₀W₀ from r²SCAN, without phonons or spin–orbit coupling, but for the values that name the coupling", "program": "VASP 6.6.1", "known_error": "In our tests on 16 magnetic insulators of 3d metals, G₀W₀ from r²SCAN missed the measured gap, mostly an optical one, by 0.35 eV on average and by 1.1 at worst, and was usually too narrow."}, "notes": ["The d orbitals of Ni are filled as in the ground state, but neither r²SCAN nor G₀W₀ has a U.", "VASP gives the quasiparticle levels, in the ground state's magnetic order, and our own scripts extrapolate them in k-points and basis and interpolate them between k-points.", "Coordinates of k are in the reciprocal axes of the conventional cell.", "The remaining notes are on the crystal's structure and ground state.", "r²SCAN+U can choose the wrong magnetic order, or give one to a crystal that really has none."], "structure": {"cell": {"a": 9.289, "b": 5.593, "c": 4.775, "beta": 97.27}, "sites": [["Ni", "2a", 0, 0, 0], ["Ni", "4h", 0, 0.252, 0.5], ["Ni", "4i", 0.2908, 0, 0.9365], ["O", "4i", 0.1033, 0, 0.3541], ["O", "4i", 0.3897, 0, 0.6068], ["O", "8j", 0.1165, 0.2285, 0.8512]], "relaxed_in": "r²SCAN+U (U = 2.4 eV on Ni)", "starting_structure": "a guess, made by putting other elements into another crystal's structure, and relaxing or resizing it with learned potentials"}, "values": {"band_gap_eV": 1.31, "gap_type": "indirect", "valence_top_at": "near k = (0, 0.5, 0)", "conduction_bottom_at": "near k = (0.63, 0, −0.43)", "least_direct_gap_eV": 1.47, "least_direct_gap_at": "near k = (0.41, 0.39, 0.23)", "numerical_error_eV": 0.16, "band_gap_with_spin_orbit_eV": 1.3, "band_gap_in_r²SCAN_eV": 0.88, "quasiparticle_weight_at_valence_top": 0.62, "quasiparticle_weight_at_conduction_bottom": 0.64}, "ground_state": {"method": "r²SCAN+U", "program": "our DFT code", "energy_above_hull_meV_per_atom": 83, "band_gap_eV": 1.15, "magnetic_order": "antiferromagnetic"}, "notes_on_the_results": {"notes": ["In r²SCAN+U the valence-band top lies elsewhere, at the zone-boundary point k = (0, 0, 0.5).", "By their charge within the atoms' spheres, at the nearest k-points that were calculated, the states at the top are 53% Ni d and 37% O p, and those at the bottom 60% Ni d and 26% O p. In these runs r²SCAN's own gap is 0.88 eV. The electrons' permittivity ε∞, in the RPA on r²SCAN's orbitals, is 13.2 on the finest mesh. The quasiparticles' weights Z are 0.62 at the top and 0.64 at the bottom.", "Convergence: meshes of 8 and 12 k-points, with the screening and the empty bands cut off at 100 eV, put the two edge states 1.44 eV apart. Extrapolating the mesh changes that by −0.01 eV, and extrapolating the basis by −0.13 eV. These steps are numerical, and only their sum is G₀W₀'s gap. The basis's effect was found on a coarse mesh, with cutoffs of up to 400 eV, and carried to these states by a fit on their orbitals. The gap's numerical error is about ±0.16 eV, mostly from the basis.", "With spin–orbit coupling and the spins along c, the gap is 1.30 eV. The shifts are those of like states in self-consistent r²SCAN+U, at the edges' k-points and others near them in energy. That run has a U of 4 eV, starts from the collinear filling of the d orbitals, and tries no other."]}, "run_times": {"this_property": ["Our DFT code, r²SCAN+U single point with band energies (13 atoms, 320 k-points, bands at 3 k-points, spin-polarised): 25 s on 16 vCPUs (AMD EPYC)."]}}